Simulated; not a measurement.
{"formula": "Pb5(PO4)3Cl", "space_group": "P6_3/m", "property": "band gap", "method": {"name": "HSE06, without phonons or spin–orbit coupling, but for the values that name the coupling", "program": "dft", "known_error": "In our tests on ten halides of Tl or Pb, HSE06 without spin–orbit coupling missed the measured gap by 0.3 eV on average, either way."}, "notes": ["HSE06's band edges were sought on its k-mesh, at points where the ground state's bands lie at or near their edges, and where its own levels pointed to a narrower gap. So a place that symmetry doesn't fix is usually taken from those bands, and is only rough.", "The change that spin–orbit coupling makes to the gap is from HSE06 made self-consistent with it.", "HSE06's band edges weren't searched for again with the coupling, so its gap with that may really be narrower.", "In our tests on five halides of Tl or Pb, HSE06's gap with the coupling was 0.4 to 1.0 eV narrower than the measured one.", "Coordinates of k are in the reciprocal axes of the conventional cell."], "caution": "The crystal's structure or ground state is in some doubt; see the notes after the results.", "structure": {"cell": {"a": 10.041, "c": 7.312}, "sites": [["Pb", "4f", "1/3", "2/3", 0.0053], ["Pb", "6h", 0.257, 0.0108, 0.25], ["P", "6h", 0.4108, 0.3778, 0.25], ["O", "6h", 0.1417, 0.6549, 0.25], ["O", "6h", 0.5279, 0.1186, 0.25], ["O", "12i", 0.0889, 0.3612, 0.5798], ["Cl", "2b", 0, 0, 0]], "relaxed_in": "r²SCAN", "starting_structure": "a measured one from the Crystallography Open Database"}, "values": {"band_gap_eV": 4.58, "gap_type": "indirect", "valence_top_at": "near k = (0, 0, 0.39)", "conduction_bottom_at": "Γ", "least_direct_gap_eV": 4.82, "least_direct_gap_at": "near k = (0, 0, 0.11)", "band_gap_with_spin_orbit_eV": 4.17, "least_direct_gap_with_spin_orbit_eV": 4.4}, "ground_state": {"method": "r²SCAN", "program": "dft", "energy_above_hull_meV_per_atom": 0, "band_gap_eV": 3.83, "band_gap_with_spin_orbit_eV": 3.41, "magnetic_order": "none"}, "notes_on_the_results": {"notes": ["The remaining notes are on the crystal's structure and ground state.", "The ground state's band edges weren't searched for again with spin–orbit coupling, so its gap with that may be too wide."]}, "run_times": {"this_property": ["HSE06 single point with band energies, 2 runs (42 atoms, 12 k-points): 45 s (bands at 2 k-points) and 51 s (bands at 6 k-points) on 16 vCPUs (AMD EPYC).", "HSE06+SOC single point with band energies (42 atoms, 12 k-points, bands at 2 k-points): 4.2 min on 32 vCPUs (AMD EPYC).", "Together these used 2.6 vCPU-hours."]}}